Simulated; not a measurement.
{"series": "Crystals in Fd-3m with 4 Rh and 2 X in the primitive cell: Hall coefficients", "what_changes": "the element X, and at times its site or the structure's type", "about": "These values are gathered from the members' own records, and the series may have further members that aren't given here. A pair of members is compared in the methods that have both. The methods disagree on it if two put it in opposite orders, each by more than any stated margin, and it's otherwise too close to tell if one is within that margin. Signs are counted likewise. A percentage is null where the mean size is within the margin. Agreement between methods doesn't show that they're right.", "quantities": [{"quantity": "the mean weak-field Hall coefficient at 295 K, for equal mean free paths, in 1e-10 m³/C", "methods_and_checks": ["Plane-wave PAW DFT, on perfect crystals at zero pressure, some of which may really be disordered, or stable only at another pressure or temperature. The main method is r²SCAN. Every method takes the main one's 0 K lattice. The transport is semiclassical, and the scattering isn't calculated: all states are assumed to have equal paths. The mean is a third of the Hall tensor's trace, and is negative for electrons. Our Hall coefficients missed their lab check, which was fixed beforehand for equal paths. In 15 nonmagnetic compounds at room temperature, two of them silicides and none an aluminide, the main method's differed from the measured ones by a median 59%, with one sign wrong, and 5 of 14 elements' signs were wrong too. For equal times the compounds' differed by 57%, with no sign wrong. With the phonons' own scattering they differed by 39%, with no sign wrong, in the 14 that gave a value. Most of the measurements are of films or were read off figures, and three doubtful ones were left out. Other studies of three of our worst misses, which we looked for only afterwards, differ from those used by up to tenfold and lie nearer to ours, so these figures may overstate our errors up to twofold."], "members": [{"member": "CaRh2 (Fd-3m)"}, {"member": "YRh2 (Fd-3m)", "note": "In HSE06 the program warned of a possible lower state, with a gap or unpaired spins, though true metals can get that warning too. None was searched for.", "r²SCAN": 2.28, "PBEsol": 2.58, "LAK": 2.28, "HSE06": 1.45, "r²SCAN with spin–orbit coupling": 2.33}, {"member": "LaRh2 (Fd-3m)", "note": "In HSE06 the program warned of a possible lower state, with a gap or unpaired spins, though true metals can get that warning too. None was searched for.", "r²SCAN": 2.38, "PBEsol": 2.29, "LAK": 2.54, "HSE06": 2.67, "r²SCAN with spin–orbit coupling": 2.52}, {"member": "LuRh2 (Fd-3m)", "note": "In HSE06 the program warned of a possible lower state, with a gap or unpaired spins, though true metals can get that warning too. None was searched for. In r²SCAN its bands' parts of the mean Hall coefficient for equal paths nearly cancel, so unequal scattering could change even its sign.", "r²SCAN": 1.66, "PBEsol": 1.82, "LAK": 1.51, "HSE06": 1.06, "r²SCAN with spin–orbit coupling": 1.29}]}, {"quantity": "the mean weak-field Hall coefficient at 295 K, for equal relaxation times, in 1e-10 m³/C", "methods_and_checks": ["Plane-wave PAW DFT, on perfect crystals at zero pressure, some of which may really be disordered, or stable only at another pressure or temperature. The main method is r²SCAN. Every method takes the main one's 0 K lattice. The transport is semiclassical, and the scattering isn't calculated: all states are assumed to have equal times. The mean is a third of the Hall tensor's trace, and is negative for electrons. Our Hall coefficients missed their lab check, which was fixed beforehand for equal paths. In 15 nonmagnetic compounds at room temperature, two of them silicides and none an aluminide, the main method's differed from the measured ones by a median 59%, with one sign wrong, and 5 of 14 elements' signs were wrong too. For equal times the compounds' differed by 57%, with no sign wrong. With the phonons' own scattering they differed by 39%, with no sign wrong, in the 14 that gave a value. Most of the measurements are of films or were read off figures, and three doubtful ones were left out. Other studies of three of our worst misses, which we looked for only afterwards, differ from those used by up to tenfold and lie nearer to ours, so these figures may overstate our errors up to twofold."], "members": [{"member": "CaRh2 (Fd-3m)"}, {"member": "YRh2 (Fd-3m)", "note": "In HSE06 the program warned of a possible lower state, with a gap or unpaired spins, though true metals can get that warning too. None was searched for.", "r²SCAN": 0.942, "PBEsol": 1.41, "LAK": 0.976, "HSE06": -0.399, "r²SCAN with spin–orbit coupling": 1.4}, {"member": "LaRh2 (Fd-3m)", "note": "In HSE06 the program warned of a possible lower state, with a gap or unpaired spins, though true metals can get that warning too. None was searched for.", "r²SCAN": 2.4, "PBEsol": 2.31, "LAK": 2.63, "HSE06": 2.08, "r²SCAN with spin–orbit coupling": 2.92}, {"member": "LuRh2 (Fd-3m)", "note": "In HSE06 the program warned of a possible lower state, with a gap or unpaired spins, though true metals can get that warning too. None was searched for. In r²SCAN its bands' parts of the mean Hall coefficient for equal paths nearly cancel, so unequal scattering could change even its sign.", "r²SCAN": 0.471, "PBEsol": 0.809, "LAK": 0.13, "HSE06": -0.929, "r²SCAN with spin–orbit coupling": -0.011}]}, {"quantity": "the transverse magnetoresistance at 295 K, in 10 T and for a path of 10 nm, in %", "methods_and_checks": ["Plane-wave PAW DFT, on perfect crystals at zero pressure, some of which may really be disordered, or stable only at another pressure or temperature. The main method is r²SCAN. Every method takes the main one's 0 K lattice. The transport is semiclassical, and the scattering isn't calculated: all states are assumed to have equal paths. It's a mean over three axes at right angles, and has no lab check."], "members": [{"member": "CaRh2 (Fd-3m)"}, {"member": "YRh2 (Fd-3m)", "note": "In HSE06 the program warned of a possible lower state, with a gap or unpaired spins, though true metals can get that warning too. None was searched for.", "r²SCAN": 2.6, "PBEsol": 2.7, "LAK": 2.6, "HSE06": 2.5, "r²SCAN with spin–orbit coupling": 2.1}, {"member": "LaRh2 (Fd-3m)", "note": "In HSE06 the program warned of a possible lower state, with a gap or unpaired spins, though true metals can get that warning too. None was searched for.", "r²SCAN": 1.8, "PBEsol": 1.9, "LAK": 1.9, "HSE06": 1.9, "r²SCAN with spin–orbit coupling": 1.7}, {"member": "LuRh2 (Fd-3m)", "note": "In HSE06 the program warned of a possible lower state, with a gap or unpaired spins, though true metals can get that warning too. None was searched for.", "r²SCAN": 2.7, "PBEsol": 2.8, "LAK": 2.6, "HSE06": 2.7, "r²SCAN with spin–orbit coupling": 2.3}]}]}